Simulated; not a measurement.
{"formula": "V6O7F5", "space_group": "P1", "property": "refractive index and optical absorption", "method": {"name": "r²SCAN+U by independent particles, moved to HSE06's gap, without excitons, local fields, phonons or spin–orbit coupling", "program": "dft", "known_error": "We have no test on magnets, and in our tests on 54 other crystals with direct gaps over 1.2 eV, it missed the refractive index measured below the gap by 3% on average."}, "notes": ["HSE06 can hold up moments and open a false gap in a compound that is really a metal, as many with one d electron or a mixed valence are.", "The onsets share the error of HSE06's gap. In our tests on seven magnetic oxides of Ti or V, HSE06's gap was 0.9 to 2.2 eV wider than the measured one.", "Coordinates of k are in the reciprocal axes of the conventional cell.", "The remaining notes are on the crystal's structure and ground state.", "In our tests on oxides, the gap in r²SCAN with a U missed measured ones by 0.5 eV on average, and was about as often too wide as too narrow.", "r²SCAN+U can choose the wrong magnetic order, or give one to a crystal that really has none."], "caution": "Some of these results are doubtful; see the notes after them.", "structure": {"cell": {"a": 4.582, "b": 5.531, "c": 7.644, "alpha": 87.08, "beta": 89.19, "gamma": 89.37}, "sites": [["V", "1a", 0, 0, 0], ["V", "1a", -0.001, 0.6703, 0.3307], ["V", "1a", 0.4433, 0.1926, 0.3404], ["V", "1a", 0.4779, 0.5122, 0.9918], ["V", "1a", 0.4871, 0.8647, 0.6866], ["V", "1a", 0.9447, 0.3292, 0.6533], ["O", "1a", 0.1658, 0.973, 0.2375], ["O", "1a", 0.261, 0.1522, 0.5789], ["O", "1a", 0.2864, 0.8094, 0.9004], ["O", "1a", 0.2848, 0.4752, 0.2252], ["O", "1a", 0.6903, 0.5422, 0.7732], ["O", "1a", 0.7754, 0.3831, 0.4357], ["O", "1a", 0.7813, 0.0541, 0.7739], ["F", "1a", 0.1761, 0.311, 0.9002], ["F", "1a", 0.1859, 0.6456, 0.5685], ["F", "1a", 0.6755, 0.204, 0.1012], ["F", "1a", 0.6684, 0.8812, 0.4384], ["F", "1a", 0.7791, 0.7062, 0.1015]], "relaxed_in": "r²SCAN+U (U = 1 eV on V)", "starting_structure": "a calculated one from the Materials Project"}, "values": {"refractive_index_at_long_wavelengths": 2.35, "electronic_permittivity": 5.51, "refractive_index_at_589_nm": 2.61, "refractive_index_at_589_nm_by_polarisation": {"at 22° from a": 2.59, "at 28° from b": 2.62, "at 17° from c": 2.87}, "birefringence_at_long_wavelengths": 0.448, "birefringence_at_589_nm": 0.275, "abbe_number": null, "onset_of_direct_absorption_at_1_per_μm_eV": 1.93, "onset_above_band_gap_eV": 0.23, "onset_of_direct_absorption_at_10_per_μm_eV": 2.0, "direct_absorption_at_589_nm_per_μm": 25, "efficiency_of_an_ideal_solar_cell_0.5_μm_thick_by_direct_absorption_percent": 20.6}, "ground_state": {"method": "r²SCAN+U", "program": "dft", "energy_above_hull_meV_per_atom": 29, "magnetic_order": "ferromagnetic"}, "notes_on_the_results": {"notes": ["Every transition is moved up by 1.26 eV, which makes the least direct gap 1.93 eV, as in HSE06. The band gap in HSE06 is 1.70 eV, and without phonons nothing is absorbed between the two.", "The transition across r²SCAN+U's least direct gap, at a point near k = (−0.11, 0.36, 0.38), is weak: its Kane energy 2|p|²/m is 0.07 eV, as a mean over polarisations. No transition at that point up to 3.0 eV higher has a mean Kane energy of 1 eV. But absorption is strong just above that gap, so the transition across the least direct gap doesn't describe the edge.", "The polarisations' onsets lie close together: their spread, from where one reaches 1 per μm to where all do, is 0.07 eV.", "Up to 9 eV, the mean ε₂, smoothed, has peaks of 5.7 at 2.2 eV and 3.5 at 6.0 eV.", "Light of 589 nm lies above the direct gap, so the index there is the real part of a complex one, which we haven't tested and which can change fast with the wavelength. The mean index doesn't rise from 656 nm to 486, where it is 3.07 and 2.15, so it has no Abbe number.", "Sunlight (AM1.5G) offers 22.4 mA/cm² above the band gap of 1.70 eV, of which a film 500 nm thick on a mirror, with no reflection at its front, absorbs 16.1 by direct transitions. With only the radiative loss of a perfect absorber with that gap, a film's efficiency would be 20.6%. That is as uncertain as the absorption near the edge.", "The shift exceeds the gap that it corrects, so the strength of the absorption near the edge is uncertain. Where that absorption is strong, the index is uncertain too, even at long wavelengths. In a magnet one shift for all transitions is crude, and those within an ion's own shell, which colour many such crystals, are missing."]}, "run_times": {"this_property": ["HSE06 single point with band energies (18 atoms, 40 k-points, bands at 7 k-points, spin-polarised): 2.0 min on 16 vCPUs (AMD EPYC).", "r²SCAN+U single point with independent-particle optics, 2 runs (18 atoms, 192 k-points, spin-polarised): 3.2 min (1 k-point for the optics, 53 empty bands) and 18 min (77 empty bands) on 16 vCPUs (AMD EPYC).", "Together these used 6.3 vCPU-hours."]}}